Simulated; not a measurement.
{"formula": "FeRh6Ga5", "space_group": "Cmmm", "property": "altermagnetism and spin splitting", "method": {"name": "r²SCAN", "program": "dft", "known_error": "Its classing of a given order agreed with a second analysis for all 137 antiferromagnets in our tests, so it is as sure as the calculated order and structure."}, "notes": ["The remaining notes are on the crystal's structure and ground state.", "r²SCAN can give a metal moments that are too large, or that the real one lacks, and can choose the wrong order."], "structure": {"cell": {"a": 4.239, "b": 12.746, "c": 5.985}, "sites": [["Fe", "2a", 0, 0, 0], ["Rh", "4l", 0, 0.5, 0.2529], ["Rh", "8n", 0, 0.1679, 0.2506], ["Ga", "2d", 0, 0, 0.5], ["Ga", "4i", 0, 0.337, 0], ["Ga", "4j", 0, 0.3334, 0.5]], "relaxed_in": "r²SCAN", "starting_structure": "a calculated one from the Alexandria database"}, "values": {"is_altermagnet": false, "largest_spin_moment_within_a_sphere_μB": 3.38}, "ground_state": {"method": "r²SCAN", "program": "dft", "energy_above_hull_meV_per_atom": 0, "magnetic_order": "antiferromagnetic"}, "notes_on_the_results": {"notes": ["In the calculated order, spins are parallel out to 5.98 Å, and opposed in all of the Fe–Fe pairs at 6.72 Å and in none at 7.33 Å. The real crystal's pattern can be another.", "It isn't an altermagnet, since a translation takes one spin's atoms to the other's, which makes the two spins' bands the same at every k-point. None of the orders that were searched is one."]}}